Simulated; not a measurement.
{"formula": "Sr2In2O5", "space_group": "Ima2", "property": "point defect", "of": {"defect": "Sr vacancy"}, "method": {"name": "r²SCAN supercell at one k-point, searched from several starting structures in PBEsol, corrected for its size, and set against HSE06's band edges", "program": "VASP 6.6.1, with our DFT code for the band edges and the permittivity, and pydefect 0.10.1 for the correction", "known_error": "This sort of defect wasn't checked systematically, but donors' levels deeper than 0.1 eV were 0.4 eV from measured ones on average, and anion vacancies' 0.6 eV, and localised holes were up to 0.8 eV too deep; formation energies were 0.5 eV off for Schottky and Frenkel pairs, nearly all in halides, and a like calculation of neutral oxygen vacancies was 0.8 eV off."}, "notes": ["Charges from +2 to −2 were calculated, in a supercell of 90 atoms whose images lie 12.2 Å apart. There, at one mean-value k-point, away from Γ, VASP relaxed 48 defect structures with PBEsol, and then, with r²SCAN, the best at each charge that the defect held. A relaxation stops, often at its first step in the second functional, once it is predicted to gain under 4 meV more in the first or 8 meV in the second, and that gain is counted. One that runs out of steps may have up to 50 meV left. The size correction (after Kumagai and Oba) uses a static permittivity of 11.4 to 15.8 by axis.", "At a charge of 0 or above, the vacancy's holes can bond the anions around it in many ways. So further starting structures brought those anions together, or moved one towards the empty site. The most promising new structures, if any, were also relaxed in r²SCAN, and count where it finds them clearly lower. A still lower one isn't ruled out.", "O₂ is taken as no richer than at 1000 K and 1 bar, and all else is at 0 K.", "Only the nearest neighbours are listed, so longer bonds may be left out.", "The remaining notes are on the crystal's structure and ground state.", "The gap of an oxide of Zn, Cd, In or tetravalent Sn in r²SCAN is often half the real one."], "caution": "Some of these results are doubtful; see the notes after them.", "structure": {"cell": {"a": 15.862, "b": 6.066, "c": 5.837}, "sites": [["Sr", "8c", 0.107, 0.025, 0], ["In", "4a", 0, 0, 0.4866], ["In", "4b", 0.25, 0.5634, 0.028], ["O", "4b", 0.25, 0.6178, 0.3858], ["O", "8c", 0.0161, 0.7442, 0.2403], ["O", "8c", 0.1385, 0.0782, 0.4436]], "relaxed_in": "r²SCAN", "starting_structure": "a measured one from the Crystallography Open Database"}, "values": {"host_band_gap_eV": 2.3, "stable_charges": [0, -1, -2], "further_charges_may_be_stable": true, "transition_levels": [{"charges": "0/-1", "above_valence_band_eV": null, "below_conduction_band_eV": null}, {"charges": "-1/-2", "above_valence_band_eV": 0.59, "below_conduction_band_eV": 1.72, "kind": "hole localised at the defect"}], "formation_energy_with_fermi_level_at_valence_band_top_eV": {"0": null, "-1": 4.06, "-2": 4.64}, "formation_energy_with_fermi_level_in_mid_gap_eV": 2.34, "growth_for_these_energies": {"favours_the_defect": "most", "chemical_potentials_from_elements_at_0_K_eV": {"Sr": -4.85}, "in_equilibrium_with": ["the phases into which the crystal would decompose, in its place", "O₂ gas at 1000 K and 1 bar", "solid SrO from the Materials Project"]}, "opposite_growth": {"chemical_potentials_from_elements_at_0_K_eV": {"Sr": -2.7}, "in_equilibrium_with": ["the phases into which the crystal would decompose, in its place", "elemental In", "solid SrO from the Materials Project", "solid SrIn₂O₄ from the Materials Project"], "adds_to_formation_energy_eV": 2.15}, "unpaired_electrons": {"-1": 1, "-2": 0}, "capture_of_a_carrier": {"charge_before": -1, "captures": "electron", "zero_phonon_line_eV": 1.72, "relaxation_energy_eV": 0.86, "mean_phonon_energy_meV": 46, "huang_rhys_factor": 18.9, "classical_barrier_to_nonradiative_capture_eV": 0.21, "emission_peak_if_radiative_eV": 0.85, "emission_width_at_300_K_eV": 0.55}}, "ground_state": {"method": "r²SCAN", "program": "our DFT code", "energy_above_hull_meV_per_atom": 46, "magnetic_order": "none"}, "notes_on_the_results": {"notes": ["Aligned by the mean electrostatic potential, HSE06's valence-band top lies 0.61 eV below r²SCAN's, and its conduction-band bottom 0.22 eV above r²SCAN's, whose gap is 1.47 eV with the supercell's settings. Unless it is said below, a deep level stays put while those edges move, so its depth changes by that edge's shift.", "The level (0/−1) isn't given: a further hole may well be held like the one before it, but this method can't show how deeply. At the level (−1/−2) the hole is localised on a pair of O that were 2.84 Å apart. Its energy is taken from the orbital that it empties, in the distorted cell with that orbital filled, since r²SCAN would spread it out, and moves with the valence-band top from r²SCAN to HSE06. It isn't known whether the defect can turn positive.", "At a charge of −2, its 7 nearest O (at first 2.48 to 2.81 Å away) move by 0.1 to 0.5 Å outwards. At a charge of −1 the defect has the localised hole. It is shared by two O, which close from 2.84 to 2.57 Å and hold 38% and 35% of its orbital.", "At a charge of 0 it or the atoms near it can rearrange, but the best such structure that was found misses being stable by 0.51 eV where it comes nearest: one O atom nearby moves 1.4 Å towards the site, and then has 1 O at 1.56 Å.", "These energies put the crystal 46 meV per atom above its competing phases of other formulas, so it is taken as level with them, which narrows the chemical potentials' range or fixes them.", "At a charge of −1 the defect can capture an electron from the conduction-band bottom, which frees 1.72 eV. The atoms then move, by 3.3 amu^½ Å in mass-weighted distance, and give 0.86 eV to phonons, so the emission peaks at 0.85 eV. Of that relaxation, 0.28 eV is the correction for the cell's size, mostly for the ions' polarisation beyond it. The motion and its forces are only those within the cell. By the forces that set off that motion, the phonons' mean energy is 46 meV, and so the Huang–Rhys factor is 19. That makes the band 0.47 eV wide at half its height in the cold, and 0.55 eV at 300 K. The two states' parabolas cross 0.21 eV up, which is the classical barrier to capture without light. Any error in HSE06's gap passes into these energies. Stiff modes rule the phonons' mean energy, so the Huang–Rhys factor is a lower bound. In our tests in GaN, this method's emission peaks were 0.15 to 0.9 eV too low.", "These further numbers aren't settled. By r²SCAN's own states, at +2, 0 and −2, without the trapped one, (0/−2) lies 0.07 eV above the valence-band top.", "With the Fermi level at the valence-band top, In on Sr's site and a distant vacancy of In together cost 0.7 eV less, so there this vacancy may turn into such a pair.", "These numbers aren't settled, and are only for information. With the Fermi level at the valence-band top, the formation energy came out at 4.00 eV or less at a charge of 0. A bound isn't a run's energy, but that of the next charge with a weakly bound carrier added.", "With the Fermi level at the valence-band top, the formation energy is 4.83 eV at a charge of +2. By these runs that charge is never stable, and in a larger cell the defect may not keep it."]}, "run_times": {"this_property": ["Our DFT code, r²SCAN single point (18 atoms, 32 k-points): 14 s on 4 vCPUs (Intel Xeon 6975P-C).", "Our DFT code, HSE06 single point (18 atoms, 64 k-points): 2.0 min on 16 vCPUs (AMD EPYC).", "Our DFT code, r²SCAN single point with band energies (18 atoms, 64 k-points, bands at 4 k-points): 25 s on 4 vCPUs (Intel Xeon).", "Our DFT code, r²SCAN DFPT Γ-point phonons, permittivity and Born charges with their ground state (18 atoms, 120 k-points, further k-points of its own for the field's response): 1.8 min on 16 vCPUs (AMD EPYC).", "pydefect, finite-size charge corrections, 42 runs: 2 to 5 s each on 4 vCPUs, summing to 1.7 min.", "Its runs, timed or not, include those on the perfect crystal, and any on an element, but not those behind its hull of competing phases."]}}